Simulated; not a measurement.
{"formula": "Ni15O16", "space_group": "R-3m", "property": "electric field gradients and quadrupole couplings", "method": {"name": "r²SCAN+U (U = 2.4 eV on Ni)", "program": "our DFT code", "known_error": "In our tests on 74 crystals, none a known magnet or with a U, 83 quadrupole couplings lay typically 10% from the measured ones, but small ones can be far off, and in four salts with nearly degenerate d orbitals Fe's Mössbauer splittings were mostly 1.6 to 3 times too large."}, "notes": ["The gradients are for atoms at rest. Vzz is the tensor's principal value of largest size. A coupling is the size of eQVzz/h, for the isotope's tabulated quadrupole moment Q (Stone, IAEA, INDC(NDS)-0833, 2021). A site's number counts its element's sites in the structure's order.", "The gradients are those of the magnetic state, whose order, uneven filling of the orbitals or slight distortion can give a site a gradient or an asymmetry that the structure's symmetry forbids. Where it makes a site's atoms differ, the largest is given. An NQR line leaves out the hyperfine field of that order, which would split it.", "The remaining notes are on the crystal's structure and ground state.", "r²SCAN+U can choose the wrong magnetic order, or give one to a crystal that really has none."], "caution": "Some of these results are doubtful; see the notes after them.", "structure": {"cell": {"a": 5.898, "c": 28.748}, "sites": [["Ni", "3a", 0, 0, 0], ["Ni", "6c", 0, 0, 0.2509], ["Ni", "9d", 0.5, 0, 0.5], ["Ni", "9e", 0.5, 0, 0], ["Ni", "18h", 0.1637, 0.8363, 0.581], ["O", "6c", 0, 0, 0.1251], ["O", "6c", 0, 0, 0.3752], ["O", "18h", 0.1549, 0.8451, 0.2113], ["O", "18h", 0.1663, 0.8337, 0.9585]], "relaxed_in": "r²SCAN+U (U = 2.4 eV on Ni)", "starting_structure": "a calculated one from the Materials Project"}, "values": {"sites": {"Ni1": {"Vzz_1e21_V_per_m2": 0.25, "asymmetry": 0.0, "isotope": "61Ni", "quadrupole_coupling_size_MHz": 0.985, "highest_NQR_line_MHz": 0.492}, "Ni2": {"Vzz_1e21_V_per_m2": -0.02}, "Ni3": {"Vzz_1e21_V_per_m2": -0.5, "asymmetry": 0.42, "isotope": "61Ni", "quadrupole_coupling_size_MHz": 1.96, "highest_NQR_line_MHz": 1.01}, "Ni4": {"Vzz_1e21_V_per_m2": -0.34, "asymmetry": 0.01, "isotope": "61Ni", "quadrupole_coupling_size_MHz": 1.33, "highest_NQR_line_MHz": 0.663}, "Ni5": {"Vzz_1e21_V_per_m2": -0.74, "asymmetry": 0.5, "isotope": "61Ni", "quadrupole_coupling_size_MHz": 2.91, "highest_NQR_line_MHz": 1.51}, "O1": {"Vzz_1e21_V_per_m2": -1.15, "asymmetry": 0.0, "Vzz_axis": "along c", "isotope": "17O", "quadrupole_coupling_size_MHz": 0.709, "highest_NQR_line_MHz": 0.213}, "O2": {"Vzz_1e21_V_per_m2": 0.44, "asymmetry": 0.0, "Vzz_axis": "along c", "isotope": "17O", "quadrupole_coupling_size_MHz": 0.275, "highest_NQR_line_MHz": 0.083}, "O3": {"Vzz_1e21_V_per_m2": 2.24, "asymmetry": 0.35, "Vzz_axis": "at 18° to its shortest bond (to Ni)", "isotope": "17O", "quadrupole_coupling_size_MHz": 1.38, "highest_NQR_line_MHz": 0.405}, "O4": {"Vzz_1e21_V_per_m2": 3.05, "asymmetry": 0.03, "Vzz_axis": "towards a neighbouring Ni", "isotope": "17O", "quadrupole_coupling_size_MHz": 1.89, "highest_NQR_line_MHz": 0.567}}}, "ground_state": {"method": "r²SCAN+U", "program": "our DFT code", "energy_above_hull_meV_per_atom": 33, "magnetic_order": "ferrimagnetic"}, "notes_on_the_results": {"notes": ["By Löwdin's projections, O1's p orbital along the axis of Vzz holds 1.77 electrons, and the two across it 1.75 each on average; O3's p orbital along the axis of Vzz holds 1.67 electrons, and the two across it 1.75 each on average; O4's p orbital along the axis of Vzz holds 1.69 electrons, and the two across it 1.77 each on average. These counts move charge from anions to cations, so they compare only between sites with like neighbours, and to about 0.03 electron. In our tests an imbalance of under 0.2 electron followed the gradient poorly.", "The gradient at Ni1, Ni2, Ni3, Ni4 and Ni5 is less sure than the known error says. In our repeats of gradients over 0.3 × 10²¹ V/m² that passed our other checks, our DFT code's and VASP's sizes differed by over a quarter at 17 of 48 sites of Ni and 12 of 44 of Ir, against 4% of all others.", "At Ni1, Ni2, Ni3, Ni4 and Ni5, a coarser mesh of k-points may change the gradient by up to a quarter, or by 0.04 × 10²¹ V/m² where it is small.", "At Ni2 the asymmetry comes out as 0.00, and 61Ni's coupling and highest NQR line as 0.086 and 0.043 MHz. Only Vzz is given as a value, and it shows only that the gradient is near zero, since in a metal so small a one may be mostly the k-mesh's noise.", "The remaining notes are on the crystal's structure and ground state.", "The electrons with a U may settle in several states, and this is the lowest that a search found in this cell.", "The ground state's Fermi level lies about 0.6 eV below a gap of about 1.8 eV, with 2 holes between them for every 31 atoms.", "The crystal comes out as a metal with its U, which suits insulators: a U favours moments, and an order of charges or orbitals that would open a gap can be missed."]}, "run_times": {"this_property": ["Our DFT code, r²SCAN+U single point with electric field gradients, 2 runs (31 atoms, spin-polarised): 52 s (196 k-points) and 94 s (392 k-points) on 16 vCPUs (AMD EPYC).", "Our DFT code, r²SCAN+U single point (31 atoms, 864 k-points, spin-polarised): 3.3 min on 16 vCPUs (AMD EPYC).", "Together these used 92 vCPU-minutes."]}}